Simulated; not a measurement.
{"formula": "Cd4OS3", "space_group": "Pmn2_1", "property": "point defect", "of": {"defect": "S on Cd's site", "site": ["Cd", "2a", 0, 0.8214, 0.4485]}, "method": {"name": "HSE06 supercell at one k-point, with the atoms held where r²SCAN left them after a search in PBEsol, and corrected for its size", "program": "VASP 6.6.1, with our DFT code for the band gap and the permittivities, and pydefect 0.10.1 for the correction"}, "notes": ["Only the nearest neighbours are listed, so longer bonds may be left out.", "The remaining notes are on the crystal's structure and ground state.", "The gap of an oxide of Zn, Cd, In or tetravalent Sn in r²SCAN is often half the real one."], "caution": "Some of these results are doubtful; see the notes after them.", "values": {"host_band_gap_eV": 1.77, "stable_charges": [2, 1, 0], "transition_levels": [{"charges": "+2/+1", "above_valence_band_eV": 0.85, "below_conduction_band_eV": 0.92}, {"charges": "+1/0", "above_valence_band_eV": 0.89, "below_conduction_band_eV": 0.88}]}, "structure": {"cell": {"a": 8.03, "b": 6.96, "c": 6.507}, "sites": [["Cd", "2a", 0, 0.1262, 0], ["Cd", "2a", 0, 0.8214, 0.4485], ["Cd", "4b", 0.2285, 0.6793, 0.0023], ["O", "2a", 0, 0.8263, 0.1096], ["S", "2a", 0, 0.1543, 0.6091], ["S", "4b", 0.2465, 0.3294, 0.1117]], "relaxed_in": "r²SCAN", "starting_structure": "a calculated one from the Alexandria database"}, "ground_state": {"method": "r²SCAN", "program": "our DFT code", "energy_above_hull_meV_per_atom": 37, "magnetic_order": "none"}, "notes_on_the_results": {"notes": ["Charges from +4 to −2 were calculated, in a supercell of 48 atoms whose images lie 9.5 Å apart. There, at one mean-value k-point, away from Γ, VASP relaxed 29 defect structures with PBEsol, and then, with r²SCAN, the best at each charge that the defect held. A relaxation stops, often at its first step in the second functional, once it is predicted to gain under 4 meV more in the first or 8 meV in the second, and that gain is counted. One that runs out of steps may have up to 50 meV left. The size correction (after Kumagai and Oba) uses a static permittivity of 9.5 to 10.3 by axis. Of three sites it is on the one that is lowest at a charge of +4, by 0.21 and 0.30 eV in PBEsol. Its other charges were started only there, and on another site its levels may differ.", "VASP then ran HSE06 on five of the defect's structures and on the perfect cell, with the atoms held. Those are the states that were stable in r²SCAN or might become so, and the hybrid hasn't tested any other charge. The valence-band top is the perfect cell's highest level, moved by r²SCAN's step from its k-point to the true top, and the gap of 1.8 eV is HSE06's by our DFT code.", "As the Fermi level rises through the gap, the defect's charge goes from +2 to +1, then 0. (+2/+1) lies 0.85 eV above the valence-band top and 0.92 eV below the conduction-band bottom. (+1/0) lies 0.89 eV above the valence-band top and 0.88 eV below the conduction-band bottom. No negative state was found to be stable in the gap (though the crossing (0/−1) lies only 0.48 eV inside the conduction band).", "Counting from the valence-band top, the study from r²SCAN's energies, in the same gap, has (+2/+1) at 0.68 eV; (+1/0) at 0.87 eV.", "At a charge of +2, it has 3 S at 2.07 to 2.10 Å, where Cd had 1 O at 2.21 Å and 3 S at 2.53 Å (of which 1 O is now 2.82 Å away), and lies 0.4 Å off the site. At a charge of +1, with one unpaired electron and 81% of the atoms' spin on two S, it has 2 S at 2.06 Å, where Cd had 1 O at 2.21 Å and 3 S at 2.53 Å (of which 1 O is now 2.79 Å away and 1 S is now 2.79 Å away), and lies 0.5 Å off the site. At a charge of 0, it has 2 S at 2.11 Å, where Cd had 1 O at 2.21 Å and 3 S at 2.53 Å (of which 1 O is now 2.66 Å away and 1 S is now 3.28 Å away), and lies 0.8 Å off the site.", "The charge +1 is stable by only 0.02 eV, which is within this method's error, so it may not be stable at all."], "on_the_method": {"known_error": "This sort of defect wasn't checked systematically, but donors' levels deeper than 0.1 eV were 0.3 eV from measured ones on average, and anion vacancies' 0.5 eV."}}, "run_times": {"this_property": ["Our DFT code, r²SCAN single point (16 atoms, 36 k-points): 18 s on 4 vCPUs (AMD EPYC).", "Our DFT code, HSE06 single point (16 atoms, 54 k-points): 3.5 min on 16 vCPUs (AMD EPYC).", "Our DFT code, r²SCAN single point with band energies (16 atoms, 54 k-points, bands at 4 k-points): 21 s on 4 vCPUs (AMD EPYC).", "Our DFT code, r²SCAN DFPT Γ-point phonons, permittivity and Born charges with their ground state (16 atoms, 72 k-points, 336-point k-mesh for the density and further k-points of its own for the field's response): 6.7 min on 16 vCPUs (AMD EPYC).", "pydefect, finite-size charge corrections, 31 runs: 1 to 3 s each on 4 vCPUs, summing to 73 s.", "Its runs, timed or not, include those on the perfect crystal, and the semilocal search for the defect's structures."]}}